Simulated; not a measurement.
{"formula": "Ca3Zn2Ge3", "space_group": "Cmcm", "property": "Bader charges", "method": {"name": "r²SCAN, with Bader's analysis of the density", "program": "our DFT code", "known_error": "In our tests on over 100 crystals, our DFT code's and VASP's mean charges of an element differed by 0.01 e in the median, and by about 0.3 e at most, in perchlorates, where our DFT code's match a calculation with all the electrons."}, "notes": ["Sites are numbered by element in the order of the structure's list, and are given only where an element's atoms differ by 0.05 e or more.", "A Bader charge is not an oxidation state: in a salt it's usually smaller, and in an alloy it also counts how the atoms share the space.", "Our own script averages the atoms' charges, and gives any maximum of the density on a bond between two like atoms of a non-metal or metalloid to those atoms.", "Electrons between the atoms, as in an electride, count as an atom's unless the density has a maximum there."], "structure": {"cell": {"a": 4.467, "b": 10.588, "c": 14.52}, "sites": [["Ca", "4c", 0, 0.1289, 0.25], ["Ca", "8f", 0, 0.4081, 0.1102], ["Zn", "8f", 0, 0.2906, 0.5945], ["Ge", "4c", 0, 0.8277, 0.25], ["Ge", "8f", 0, 0.1111, 0.0362]], "relaxed_in": "r²SCAN", "starting_structure": "a calculated one from the Alexandria database"}, "values": {"mean_charges_e": {"Ca": 1.36, "Zn": -0.14, "Ge": -1.26}, "charges_of_unlike_sites_e": {"Ge1": -1.7, "Ge2": -1.04}, "mean_basin_volumes_Å3": {"Ca": 14.7, "Zn": 19.0, "Ge": 29.9}}, "ground_state": {"method": "r²SCAN", "program": "our DFT code", "energy_above_hull_meV_per_atom": 49, "magnetic_order": "none"}, "run_times": {"this_property": ["Our DFT code, r²SCAN single point with Bader charges (16 atoms, 288 k-points): 19 s on 16 vCPUs (AMD EPYC)."]}}